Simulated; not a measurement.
{"material": "amorphous SiO₂/largely crystalline HfO₂ with an oxide layer of 50% Ag and 50% Y, at 10.9×10¹⁴ cations/cm²", "family": "thinner and thicker dipole layers between amorphous silica and largely crystalline hafnia", "design": {"dopant": "Ag", "codopant": "Y", "share": 50, "cations": 12}, "added_cations_1e14_per_cm2": {"Ag": 5.44, "Y": 5.44}, "method": "Learned potentials made this structure. NEP89 quenched the two films, and PET-MAD relaxed them, and then, with every mass set to 25 u, melted the middle of the stack at 5000 K, held it at 3200 K for 4.5 ps, cooled it to 1400 K in 9 ps and then to 100 K, and relaxed it. r²SCAN at 500 eV (PAW, Γ point, dipole correction) then relaxed it for up to 12 steps, towards 0.12 eV/Å. Atoms tagged 0 stayed where the potentials put them, and those tagged 2 moved as one body. The undoped stacks' and crystalline oxides' values were calculated beforehand in the DFT code, with the same PAW files. A threshold shift is the vacuum step of a blank, which is the same stack with a layer of HfO₂, less this stack's. The blank's layer has as many cations as this one. What HSE06 adds to the blank is taken from a blank with eight. No cell was tested for whether bonds still join the silica to the hafnia.", "check_against_measurements": "At this dose the method failed its check. With La, Al and Y, mean shifts from the blank were 0.37 V off, where predicting no shift gives 0.29, though the three came out in the measured order. From the stack with no layer, which wasn't the check's zero, they were 0.20 V off. The measured values were interpolated or scaled from other doses, and the other elements and quantities are unchecked at this one. No measured shift was compared for Ag. Measured with Y alone, in other stacks: −0.14 V for 0.1 nm of its oxide, and −0.22 V for 0.7 nm (Zheng et al., IEEE Transactions on Electron Devices, 2022).", "limits": "There is no silicon channel, gate metal or fixed charge, and the layer was put at the interface by hand. The potentials have no explicit long-range electrostatics. PET-MAD's energies favour large dipoles more than r²SCAN's do, so it probably exaggerates differences between layers. The slab's free faces can set its gap. The melt's height is fixed by an assumed volume for each oxide, which the added thickness mostly repeats.", "note": "This is one small glass. Its step scatters from glass to glass by 0.6 to 1.2 V, depending on the layer, so only the mean of many is a prediction. A state's shares are as the DFT code divides it among the atoms, and another division would give other shares.", "zero_of_the_shifts": "The blank only adds HfO₂ to HfO₂, which should shift nothing, yet its vacuum step lies 0.41 ± 0.05 V from that of the stack with no layer, for an unknown cause. So the zero of these shifts is unsure by about that much, and those from the blank were mostly more negative than the measured ones.", "threshold_shift_of_all_cells_V": {"mean": -1.019, "standard_error": 0.088, "cells": 117, "mean_from_the_stack_with_no_layer": -0.579}, "r2SCAN": {"vacuum_step_hafnia_less_silica_eV": -1.272, "slab_gap_eV": 0.609, "highest_filled_state_shares": {"O": 0.43, "Si": 0.01, "Hf": 0.02, "Y": 0.0, "Ag": 0.54}, "lowest_empty_state_shares": {"O": 0.31, "Si": 0.02, "Hf": 0.01, "Y": 0.01, "Ag": 0.66}, "threshold_shift_V": -0.181, "largest_force_left_eV_per_angstrom": 0.102, "dopants": {"Ag": {"effective_coordination_number": 2.75, "oxygen_bond_angstrom": 2.318, "share_of_its_oxygens_on_Si": 0.72, "share_of_its_oxygens_on_Hf": 0.44}, "Y": {"effective_coordination_number": 5.42, "oxygen_bond_angstrom": 2.286, "share_of_its_oxygens_on_Si": 0.29, "share_of_its_oxygens_on_Hf": 0.67}}, "Si_O_Si_bridges": 43, "oxygens_on_one_Si": 11, "O_O_bonds": 0}, "structure_from_the_learned_potentials": {"cell_angstrom": [10.5, 10.5, 30.0], "elements": "O Si O Si O O Si Si O Si O Si O O O O Si O O O O Si Si O O O Si O O O O O Si O O O O Si O O O O Si O O Si Si Si O O O Si O O Si O O O O O O Si Si O O O O O Si Si Si Si O O O O O Hf O Hf O Hf O O O O Hf O O O Hf O O O Hf Hf O O O O O Hf O O O Hf O O O O O Hf Hf Hf Hf Hf Hf O O Hf O O O O Hf Hf O Hf O O Hf O Hf O O O O Hf Hf Hf O O O O Y Y O Ag Y O O Ag Ag O O Ag Y Ag O Y O O O Ag Y O O O", "tags": "110001111000001110101000011001101010100010010100000011001001111111111100121211121111221212211211111221221222122112122122212212122222111122121211111111111111111111111111", "positions_angstrom": [[2.405, 10.228, 13.3], [6.95, 2.385, 11.305], [5.775, 4.204, 5.608], [0.482, 7.724, 6.252], [7.397, 4.171, 7.618], [2.83, 3.666, 10.0], [5.732, 10.232, 11.009], [3.088, 9.982, 14.781], [6.518, 3.715, 12.139], [7.151, 4.893, 6.171], [1.87, 5.605, 8.487], [2.647, 4.184, 8.497], [4.549, 8.046, 6.509], [10.038, 4.964, 7.483], [6.816, 2.539, 9.697], [7.486, 5.287, 9.915], [6.402, 6.47, 9.844], [0.224, 9.252, 5.707], [7.477, 7.744, 9.886], [6.677, 8.81, 7.622], [5.899, 1.201, 11.708], [1.114, 0.074, 6.16], [10.056, 5.0, 5.852], [2.691, 8.866, 8.412], [0.391, 0.531, 7.528], [0.642, 3.283, 11.474], [2.252, 3.374, 11.477], [0.072, 7.45, 7.827], [1.223, 1.496, 5.378], [10.12, 5.956, 9.991], [0.283, 1.031, 12.219], [8.544, 4.627, 5.347], [2.979, 9.147, 10.028], [0.797, 4.043, 5.371], [2.786, 1.911, 11.95], [3.434, 2.932, 5.663], [6.958, 10.224, 9.939], [5.918, 7.465, 7.14], [4.088, 4.281, 7.762], [10.306, 6.548, 5.369], [1.356, 6.376, 13.688], [8.363, 1.619, 7.713], [0.286, 5.98, 8.508], [9.226, 3.468, 10.127], [2.669, 10.062, 6.213], [7.283, 4.88, 13.003], [9.507, 0.617, 8.335], [7.537, 9.067, 8.968], [5.611, 6.534, 8.433], [2.092, 7.518, 6.2], [8.942, 9.605, 8.44], [4.738, 3.371, 6.565], [8.458, 1.977, 11.938], [9.939, 1.126, 9.814], [7.131, 2.637, 8.103], [1.788, 3.089, 7.625], [8.726, 5.183, 12.179], [5.706, 2.26, 7.336], [6.842, 6.506, 6.203], [3.92, 5.894, 14.36], [4.414, 9.933, 10.123], [9.912, 2.204, 11.048], [2.482, 5.266, 13.896], [5.294, 6.394, 10.937], [2.787, 4.524, 12.464], [2.91, 7.915, 11.059], [5.808, 9.138, 12.206], [1.904, 10.242, 10.632], [1.859, 0.581, 12.026], [8.918, 4.969, 10.555], [1.808, 2.898, 5.987], [3.081, 8.616, 6.847], [9.749, 3.319, 19.064], [1.95, 9.024, 24.649], [3.739, 8.508, 14.79], [5.45, 9.022, 24.645], [4.328, 0.506, 15.126], [0.228, 9.725, 20.327], [6.424, 7.031, 16.349], [3.7, 2.624, 24.211], [1.437, 2.739, 20.608], [3.12, 1.903, 20.559], [5.18, 2.242, 17.316], [3.013, 0.891, 18.8], [3.703, 4.094, 22.82], [7.202, 4.093, 22.829], [1.183, 4.536, 16.793], [1.958, 6.581, 24.593], [7.083, 8.373, 19.917], [0.199, 4.097, 22.832], [7.199, 2.62, 24.215], [7.436, 5.826, 18.607], [7.205, 1.994, 19.628], [8.949, 6.58, 24.6], [3.637, 9.481, 19.377], [0.259, 4.373, 20.365], [10.348, 0.564, 18.919], [9.968, 1.448, 16.583], [10.056, 7.987, 19.707], [1.953, 3.772, 24.641], [7.204, 1.367, 22.629], [5.669, 0.533, 16.652], [3.708, 6.622, 22.634], [0.192, 1.371, 22.634], [7.655, 4.27, 14.464], [5.452, 5.211, 23.117], [0.197, 9.342, 22.835], [7.203, 6.62, 22.638], [4.876, 9.393, 17.745], [3.698, 9.342, 22.828], [8.948, 3.771, 24.649], [7.429, 6.471, 20.485], [3.786, 5.651, 20.087], [3.701, 7.873, 24.221], [0.61, 7.425, 18.051], [0.2, 7.875, 24.228], [8.95, 5.212, 23.124], [5.68, 5.528, 20.859], [5.451, 1.328, 24.581], [7.2, 7.872, 24.225], [3.699, 1.367, 22.629], [6.561, 6.288, 13.246], [7.202, 9.339, 22.83], [5.451, 6.578, 24.594], [1.312, 0.854, 17.471], [0.198, 2.624, 24.219], [7.754, 3.211, 17.064], [5.451, 10.456, 23.112], [0.202, 6.623, 22.643], [8.948, 9.023, 24.653], [1.948, 10.459, 23.118], [5.447, 3.77, 24.641], [7.056, 0.053, 20.179], [5.096, 10.44, 20.697], [2.102, 10.289, 20.977], [4.252, 3.411, 20.071], [1.948, 1.332, 24.585], [8.948, 10.46, 23.118], [8.793, 1.894, 18.261], [1.953, 5.213, 23.119], [8.997, 5.287, 21.016], [8.946, 1.329, 24.592], [9.955, 4.408, 15.96], [7.244, 0.814, 15.439], [4.199, 6.91, 16.325], [4.533, 7.319, 12.635], [7.384, 10.457, 18.125], [0.71, 7.623, 11.919], [7.468, 8.226, 17.753], [1.618, 9.188, 18.516], [4.353, 5.357, 18.181], [9.697, 9.784, 12.903], [6.992, 9.974, 13.82], [8.894, 10.341, 21.003], [3.512, 7.564, 19.692], [8.258, 7.646, 12.86], [8.073, 5.406, 16.42], [3.678, 2.723, 15.664], [9.437, 7.432, 16.918], [8.698, 2.446, 15.12], [2.131, 4.154, 15.029], [1.794, 2.769, 17.384], [2.015, 5.283, 20.982], [10.329, 7.647, 14.686], [5.941, 3.709, 18.686], [1.937, 10.291, 15.899], [0.665, 5.493, 18.674], [1.929, 6.545, 16.732]]}, "structure_after_r2SCAN": {"cell_angstrom": [10.5, 10.5, 30.0], "elements": "O Si O Si O O Si Si O Si O Si O O O O Si O O O O Si Si O O O Si O O O O O Si O O O O Si O O O O Si O O Si Si Si O O O Si O O Si O O O O O O Si Si O O O O O Si Si Si Si O O O O O Hf O Hf O Hf O O O O Hf O O O Hf O O O Hf Hf O O O O O Hf O O O Hf O O O O O Hf Hf Hf Hf Hf Hf O O Hf O O O O Hf Hf O Hf O O Hf O Hf O O O O Hf Hf Hf O O O O Y Y O Ag Y O O Ag Ag O O Ag Y Ag O Y O O O Ag Y O O O", "tags": "110001111000001110101000011001101010100010010100000011001001111111111100121211121111221212211211111221221222122112122122212212122222111122121211111111111111111111111111", "positions_angstrom": [[2.2, 9.964, 13.104], [6.877, 2.44, 11.281], [5.775, 4.204, 5.608], [0.482, 7.724, 6.252], [7.397, 4.171, 7.618], [2.747, 3.58, 9.97], [5.645, 10.301, 10.923], [2.863, 9.769, 14.592], [6.426, 3.838, 11.951], [7.151, 4.893, 6.171], [1.87, 5.605, 8.487], [2.647, 4.184, 8.497], [4.549, 8.046, 6.509], [10.038, 4.964, 7.483], [6.823, 2.532, 9.683], [7.585, 5.322, 9.794], [6.44, 6.443, 9.819], [0.224, 9.252, 5.707], [7.477, 7.767, 9.927], [6.677, 8.81, 7.622], [5.849, 1.238, 11.688], [1.114, 0.074, 6.16], [10.056, 5.0, 5.852], [2.691, 8.866, 8.412], [0.391, 0.531, 7.528], [0.599, 3.139, 11.585], [2.211, 3.174, 11.426], [0.072, 7.45, 7.827], [1.223, 1.496, 5.378], [10.172, 5.952, 10.018], [0.085, 0.834, 12.244], [8.544, 4.627, 5.347], [2.964, 9.132, 9.994], [0.797, 4.043, 5.371], [2.642, 1.642, 11.755], [3.434, 2.932, 5.663], [6.866, 10.244, 9.859], [5.918, 7.465, 7.14], [4.088, 4.281, 7.762], [10.306, 6.548, 5.369], [1.409, 6.197, 13.271], [8.363, 1.619, 7.713], [0.286, 5.98, 8.508], [9.242, 3.448, 10.165], [2.669, 10.062, 6.213], [7.198, 4.956, 12.87], [9.507, 0.617, 8.335], [7.537, 9.067, 8.968], [5.611, 6.534, 8.433], [2.092, 7.518, 6.2], [8.942, 9.605, 8.44], [4.738, 3.371, 6.565], [8.362, 2.044, 12.006], [9.883, 1.102, 9.84], [7.131, 2.637, 8.103], [1.788, 3.089, 7.625], [8.693, 5.228, 12.132], [5.706, 2.26, 7.336], [6.842, 6.506, 6.203], [3.893, 5.768, 14.266], [4.256, 10.129, 10.129], [9.831, 2.141, 11.096], [2.517, 5.094, 13.737], [5.408, 6.257, 10.97], [2.902, 4.238, 12.409], [3.087, 7.881, 10.989], [5.768, 9.12, 12.043], [1.648, 9.968, 10.557], [1.63, 0.388, 11.901], [8.949, 4.96, 10.53], [1.808, 2.898, 5.987], [3.081, 8.616, 6.847], [9.578, 3.086, 18.555], [1.611, 8.719, 24.251], [3.626, 8.358, 14.601], [5.111, 8.716, 24.247], [3.957, 0.399, 14.994], [-0.124, 9.467, 19.931], [6.316, 6.995, 16.206], [3.362, 2.319, 23.813], [1.126, 2.446, 20.249], [2.822, 1.645, 20.193], [4.999, 1.9, 17.213], [2.705, 0.602, 18.446], [3.364, 3.789, 22.422], [6.863, 3.787, 22.432], [0.921, 4.249, 16.532], [1.62, 6.276, 24.196], [6.763, 8.14, 19.595], [-0.139, 3.792, 22.435], [6.86, 2.314, 23.818], [7.205, 5.543, 18.291], [7.024, 1.774, 19.325], [8.61, 6.275, 24.203], [3.292, 9.207, 19.084], [-0.056, 4.071, 20.017], [10.038, 0.347, 18.568], [9.686, 1.152, 16.165], [9.566, 7.814, 19.115], [1.615, 3.467, 24.243], [6.865, 1.062, 22.232], [5.384, 0.236, 16.425], [3.369, 6.317, 22.237], [-0.147, 1.066, 22.237], [7.409, 4.152, 14.257], [5.114, 4.906, 22.72], [-0.141, 9.037, 22.438], [6.864, 6.315, 22.241], [4.451, 9.114, 17.422], [3.36, 9.037, 22.431], [8.609, 3.466, 24.251], [7.111, 6.235, 20.136], [3.459, 5.358, 19.712], [3.362, 7.568, 23.824], [0.481, 7.158, 17.724], [-0.139, 7.57, 23.831], [8.611, 4.907, 22.727], [5.363, 5.26, 20.451], [5.112, 1.023, 24.183], [6.861, 7.567, 23.827], [3.36, 1.062, 22.232], [6.667, 6.42, 13.26], [6.863, 9.034, 22.433], [5.112, 6.273, 24.197], [1.015, 0.579, 17.147], [-0.14, 2.319, 23.821], [7.489, 3.028, 16.736], [5.112, 10.151, 22.714], [-0.137, 6.318, 22.246], [8.609, 8.718, 24.255], [1.61, 10.154, 22.72], [5.108, 3.465, 24.244], [6.738, -0.159, 19.881], [4.765, 10.189, 20.34], [1.761, 9.987, 20.589], [3.909, 3.183, 19.691], [1.609, 1.027, 24.188], [8.609, 10.154, 22.721], [8.499, 1.672, 17.866], [1.614, 4.908, 22.721], [8.666, 4.991, 20.621], [8.607, 1.024, 24.194], [9.74, 4.188, 15.608], [6.991, 0.664, 15.232], [4.103, 6.854, 16.294], [4.562, 7.26, 12.606], [7.075, 10.218, 17.828], [0.841, 7.621, 11.662], [7.56, 8.06, 17.544], [1.288, 8.97, 18.196], [4.146, 5.099, 17.828], [10.095, 9.646, 13.874], [6.825, 9.916, 13.638], [8.581, 10.05, 20.623], [3.043, 7.24, 19.146], [8.391, 7.764, 12.555], [7.822, 5.224, 16.143], [3.694, 2.864, 15.705], [9.376, 7.181, 16.432], [8.46, 2.292, 14.737], [1.996, 4.023, 14.828], [1.533, 2.459, 17.003], [1.685, 4.992, 20.599], [10.508, 6.914, 14.62], [5.746, 3.506, 18.456], [1.542, 9.928, 15.559], [0.44, 5.254, 18.357], [1.727, 6.296, 16.387]]}, "run_times": ["melt and quench of 2 cells with the learned potential PET-MAD, 64 runs (168 atoms): 2,908 to 5,626 s each on 4 vCPUs (AMD EPYC, Intel Xeon).", "r²SCAN relaxation, 120 runs (168 atoms): 112 to 866 s each on 16 vCPUs (AMD EPYC, Intel Xeon).", "HSE06 single point, 4 runs (168 atoms): 666 to 1,757 s each on 16 vCPUs (AMD EPYC, Intel Xeon)."]}